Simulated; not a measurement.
{"material": "amorphous As₃₅Ge₁₃Se₅₂", "family": "infrared chalcogenide glasses", "design": {"base": "Se", "second": "As", "second_percent": 35, "third": "Ge", "third_percent": 13, "fourth": null, "fourth_percent": 0}, "nominal_atomic_percent": {"As": 35.0, "Ge": 13.0, "Se": 52.0}, "method": "One cell of this glass, which learned potentials quenched from the melt and DFT then relaxed. One cell's values scatter about the glass's. The melts were cooled under a load, which was chosen to bring six trial glasses near their measured densities. So fast a quench leaves more disorder than a real glass has, and the composition may really crystallise or unmix. VASP then calculated the cells in r²SCAN+rVV10 at one k-point, without spin. A cell counts as relaxed if no force is over 0.15 eV/Å. A learned potential proposes how the ions follow a strain or a field, and directions in which it slides are pinned. That can leave one cell's modulus a fifth too high. The moduli are Voigt's averages, an upper bound. Neighbours are counted within 0.4 Å of the sum of their covalent radii but not across four-membered rings, and their means are over the atoms. The mean bond length averages each kind of bond's median. The formation energy is from the elements' crystals and molecules, whose runs had their own cutoff and k-meshes, with no correction. The electrons' responses are plain r²SCAN's. The spectrum is of independent electrons on a finer mesh, with the empty bands raised by HSE06's shift. Tauc's line is fitted where α is 100,000 to 400,000 per cm. The index is at 1550 nm, from that spectrum alone. The index leaves out the defects' absorption, below the Tauc gap or under 0.25 eV in r²SCAN. A nearly gapless cell's index can be a fifth from the others'.", "check_against_measurements": {"summary": "Against measurements on chalcogenide films and glasses, this method's mean error, and its root-mean-square error in a change, were: density 3% low and 4% (32 cases, and 1 with no value); Young's modulus 14% low and 20% (32 cases); index 7% high and 11% (18 cases); dielectric constant κ 4% high and 24% (8 cases, and 2 with no value); Tauc gap 22% low and 29% (27 cases). Over amorphous materials of all sorts, they were 1% high and 2% for 50 bond lengths, and 1% high and 13% for 53 coordination numbers. Between like materials the Tauc gap did no better than predicting no change. There were too few cases to judge dielectric constant κ. No formation energy or thermal conductivity was compared.", "properties": {"density": {"bar": "met", "least_change_taken_as_resolved": "10%"}, "Young's modulus": {"bar": "missed, with an error in a change of 20%, against a bar of 13% and 44% for predicting no change", "least_change_taken_as_resolved": "22%"}, "refractive index": {"bar": "missed, with an error in a change of 11%, against a bar of 3.5% and 22% for predicting no change", "least_change_taken_as_resolved": "13%"}, "mean bond length": {"bar": "missed, with an error in a change of 2.7% among films, against a bar of 2% and 22% for predicting no change", "least_change_taken_as_resolved": "4%"}, "mean coordination number": {"bar": "missed, with an error in a change of 13% (15% among films), against a bar of 10% and 69% for predicting no change", "least_change_taken_as_resolved": "17%"}}, "failed": {"Tauc gap, between like materials": "an error in a change of 29%, against a bar of 9% and 24% for predicting no change"}}, "atoms_in_the_cell": {"As": 36, "Ge": 13, "Se": 53}, "density_g_per_cm3": 4.224, "youngs_modulus_gpa": 14.128, "mean_coordination": 2.608, "mean_bond_length_angstrom": 2.421, "formation_energy_ev_per_atom": -0.077, "static_dielectric_constant": 9.646, "refractive_index": 2.733, "tauc_gap_ev": 1.49, "bulk_modulus_gpa": 11.662, "shear_modulus_gpa": 5.442, "electronic_dielectric_constant": 7.048, "hse06_gap_between_levels_at_gamma_ev": 1.391, "failures": [], "structure_from_the_learned_potential": {"cubic_cell_side_angstrom": 14.571, "positions_angstrom": {"As": [[11.58, 3.371, 10.299], [5.854, 7.429, 3.463], [8.113, 2.253, 9.904], [7.869, 11.431, 11.832], [13.272, 1.331, 2.845], [5.892, 2.107, 13.768], [6.674, 6.63, 5.695], [0.794, 5.29, 6.505], [6.575, 7.341, 14.476], [6.465, 5.846, 10.982], [14.438, 0.911, 10.245], [9.513, 3.237, 11.712], [8.838, 0.11, 3.997], [13.084, 8.458, 13.311], [0.898, 2.314, 12.017], [2.115, 7.436, 6.224], [9.157, 0.15, 14.121], [0.359, 4.648, 0.396], [13.375, 12.458, 1.264], [7.174, 13.368, 8.798], [11.171, 8.712, 7.66], [6.887, 4.006, 0.491], [7.831, 11.027, 9.346], [9.299, 8.284, 9.204], [0.391, 4.605, 11.218], [3.806, 11.22, 2.387], [12.706, 5.875, 0.512], [0.53, 8.472, 7.831], [2.096, 11.033, 9.774], [6.761, 9.737, 3.915], [11.944, 13.783, 2.771], [12.025, 2.441, 0.928], [1.025, 13.542, 7.491], [13.8, 14.402, 14.37], [10.267, 9.013, 11.376], [7.009, 13.745, 11.287]], "Ge": [[14.08, 11.843, 12.072], [5.482, 10.931, 11.537], [2.485, 2.557, 8.703], [10.823, 11.463, 5.201], [0.139, 6.734, 3.317], [8.976, 1.199, 6.897], [3.024, 1.004, 5.12], [5.309, 4.76, 8.134], [8.928, 5.529, 11.105], [9.573, 8.403, 5.792], [11.479, 11.766, 14.436], [4.876, 9.137, 0.22], [4.392, 2.175, 2.551]], "Se": [[4.041, 9.348, 12.558], [6.304, 6.798, 8.754], [0.967, 8.594, 4.485], [13.097, 7.729, 1.954], [6.448, 3.354, 2.743], [5.737, 4.363, 5.852], [3.031, 4.906, 8.759], [11.168, 11.074, 7.546], [0.967, 13.523, 12.954], [11.129, 9.423, 14.462], [11.605, 4.469, 2.143], [9.73, 1.801, 1.235], [9.004, 6.156, 5.279], [2.961, 1.778, 10.914], [3.758, 1.985, 0.261], [14.314, 11.603, 9.745], [13.688, 5.22, 4.782], [3.005, 9.039, 1.667], [10.722, 9.42, 3.988], [4.603, 0.045, 3.592], [3.998, 1.307, 7.331], [1.186, 14.063, 5.207], [4.677, 13.165, 11.609], [0.226, 10.106, 13.505], [7.078, 0.819, 5.569], [1.814, 5.788, 1.914], [9.447, 14.111, 8.565], [1.214, 5.887, 13.079], [7.724, 7.104, 1.993], [8.946, 3.315, 7.946], [2.018, 8.626, 9.722], [2.605, 3.013, 3.906], [6.86, 0.176, 0.302], [2.348, 11.557, 7.433], [8.699, 12.49, 5.001], [11.785, 12.455, 12.171], [12.085, 1.026, 10.566], [9.647, 7.088, 12.72], [0.613, 0.789, 1.5], [7.519, 9.567, 6.249], [6.023, 3.532, 10.276], [9.324, 12.53, 0.585], [10.591, 1.307, 5.188], [14.106, 6.319, 8.288], [5.566, 10.182, 9.286], [0.169, 2.395, 8.285], [12.577, 8.598, 10.955], [10.097, 6.021, 9.129], [4.728, 10.816, 4.598], [12.741, 4.377, 12.149], [12.769, 12.7, 4.754], [5.817, 11.173, 1.012], [5.051, 5.466, 14.512]]}}, "structure_relaxed_by_dft": {"cubic_cell_side_angstrom": 14.544, "positions_angstrom": {"As": [[11.477, 3.348, 10.39], [5.777, 7.429, 3.386], [7.981, 2.142, 9.616], [7.815, 11.642, 11.804], [13.531, 1.077, 2.983], [6.33, 2.338, 13.372], [6.63, 6.52, 5.575], [0.378, 5.56, 6.568], [6.644, 7.555, 14.419], [6.132, 5.735, 10.781], [14.276, 0.958, 10.575], [9.242, 3.098, 11.538], [8.771, 0.002, 3.778], [12.762, 8.335, 13.178], [0.691, 2.276, 12.456], [2.03, 7.518, 6.292], [9.554, 0.161, 14.003], [0.314, 4.569, 0.806], [13.4, 12.147, 1.345], [7.189, 13.244, 8.536], [10.996, 8.614, 7.726], [7.28, 4.116, 0.325], [7.926, 11.015, 9.341], [8.985, 8.208, 9.15], [0.243, 4.554, 11.612], [3.658, 11.208, 2.462], [12.605, 5.663, 0.866], [0.575, 8.661, 7.944], [2.098, 11.346, 9.892], [6.666, 9.745, 3.917], [12.071, 13.591, 2.862], [12.342, 2.357, 1.141], [1.559, 14.022, 7.207], [13.886, 14.157, 14.502], [9.856, 8.869, 11.39], [6.948, 13.875, 10.98]], "Ge": [[13.986, 11.733, 12.042], [5.455, 11.05, 11.461], [2.217, 2.568, 9.008], [10.854, 11.413, 5.264], [14.483, 7.092, 3.541], [8.935, 1.22, 6.657], [3.868, 0.334, 4.8], [5.11, 4.656, 7.851], [8.627, 5.4, 10.951], [9.517, 8.366, 5.752], [11.434, 11.635, 14.492], [4.811, 9.197, 0.209], [4.87, 1.848, 2.13]], "Se": [[4.036, 9.441, 12.491], [6.113, 6.695, 8.514], [1.127, 8.891, 4.53], [13.014, 7.788, 1.857], [6.796, 3.262, 2.476], [5.539, 4.358, 5.524], [2.851, 4.858, 8.563], [11.084, 10.991, 7.614], [1.005, 13.297, 12.974], [10.88, 9.343, 14.427], [11.935, 4.185, 2.673], [9.993, 1.785, 1.204], [8.989, 6.12, 5.127], [2.788, 2.113, 11.323], [4.189, 2.059, 14.381], [14.254, 11.648, 9.707], [13.061, 6.326, 5.262], [2.995, 8.942, 1.695], [10.758, 9.393, 4.016], [5.231, 14.151, 2.768], [3.441, 1.15, 7.471], [1.678, 13.662, 4.861], [4.638, 13.299, 11.426], [0.046, 9.876, 13.391], [7.028, 0.737, 5.342], [1.502, 5.535, 2.636], [9.404, 14.226, 8.478], [1.139, 5.833, 13.444], [7.731, 7.258, 2.007], [8.86, 3.324, 7.723], [2.236, 8.946, 9.66], [3.155, 2.409, 3.606], [7.168, 0.278, 14.342], [2.553, 11.864, 7.577], [8.743, 12.472, 5.038], [11.736, 12.43, 12.257], [11.923, 1.073, 11.046], [9.476, 6.833, 12.642], [0.856, 0.509, 1.581], [7.436, 9.482, 6.231], [5.822, 3.437, 10.0], [9.376, 12.588, 0.667], [10.518, 1.303, 4.919], [14.251, 6.519, 8.693], [5.658, 10.177, 9.244], [14.383, 2.615, 8.773], [12.184, 8.752, 10.871], [9.844, 5.941, 9.015], [4.65, 10.848, 4.657], [12.42, 4.619, 12.231], [12.864, 12.586, 4.891], [5.639, 11.262, 1.048], [5.353, 5.508, 14.314]]}}, "run_times": ["melt and quench on a learned NEP in LAMMPS, and an anneal on PET-MAD-S 1.6, 6 runs (98 to 102 atoms): 989 to 1,809 s each on 4 vCPUs (AMD EPYC).", "r²SCAN+rVV10 relaxation in VASP, 6 runs (98 to 102 atoms): 488 to 1,731 s each on 16 vCPUs (AMD EPYC, Intel Xeon).", "r²SCAN response to a field in VASP, 4 runs (98 to 102 atoms): 1,156 to 3,059 s each on 16 vCPUs (AMD EPYC, Intel Xeon).", "r²SCAN+rVV10 force constants in VASP, 4 runs (98 to 102 atoms): 624 to 737 s each on 16 vCPUs (AMD EPYC).", "r²SCAN+rVV10 elastic constants in VASP, 6 runs (98 to 102 atoms): 666 to 1,171 s each on 16 vCPUs (AMD EPYC, Intel Xeon).", "HSE06 levels in VASP, 4 runs (98 to 102 atoms): 275 to 319 s each on 16 vCPUs (AMD EPYC).", "r²SCAN optical spectrum in VASP, 4 runs (98 to 102 atoms): 355 to 596 s each on 16 vCPUs (AMD EPYC, Intel Xeon)."]}